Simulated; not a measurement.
{"formula": "Rh2MnAl", "space_group": "Fm-3m", "property": "surface energy and work function", "of": {"face": "(1 1 1)", "terminations": ["Mn, with Rh at 0.88 Å beneath it as cut", "Rh, with Al at 0.86 Å beneath it as cut"]}, "method": {"name": "r²SCAN on a slab", "program": "dft", "known_error": "In our r²SCAN tests on four faces of Fe and Ni, work functions were 0.25 to 1.0 eV too low, and Fe's mean surface energy matched measurement; other magnets' are untested."}, "notes": ["Those differ slightly, which adds to the error of any difference between the runs, and can by itself fail a check.", "The slab was started in the crystal's magnetic order, and no other was tried at the face.", "The surface stress is rough: in our test on one face of a metal, it went from 0.8 to 1.9 N/m with the mesh and the thickness.", "The moments are sizes, for each element's outermost atoms, however deep those lie. Each is within a sphere whose radius is about 0.4 of its atom's shortest bond, so a change in that bond at the face changes the value by that alone.", "The cut breaks 25.6 Rh–Mn (2.60 to 2.61 Å), 19.2 Mn–Al (3.01 Å), 19.2 Rh–Rh (3.02 Å) and 12.8 Rh–Al (2.62 Å) bonds per nm², for the two new faces together.", "The slab's two sides differ, so its energy and stress are their means, and any pair of numbers is in the order of the terminations.", "The slab is bare and stoichiometric. A learned potential (PET-OMat) chose its cut and starting positions, from which r²SCAN relaxed it, with its middle held. A reconstruction may have been missed, and no other thickness was tried.", "The remaining notes are on the crystal's structure and ground state.", "r²SCAN can give a metal moments that are too large, or that the real one lacks, and can choose the wrong order."], "values": {"mean_surface_energy_J_per_m2": 2.44, "work_function_eV": [3.94, 4.41], "mean_tensile_surface_stress_averaged_over_directions_N_per_m": 2.6, "outer_atoms_move_out_from_slab_middle_A": [{"Mn": 0.03}, {"Rh": -0.19}], "moment_within_spheres_of_topmost_atoms_μB": [{"Mn": 4.2}, {"Mn": 3.61}], "their_moment_within_spheres_in_the_crystal_μB": [{"Mn": 3.88}, {"Mn": 3.88}]}, "structure": {"cell": {"a": 6.013}, "sites": [["Rh", "8c", 0.25, 0.25, 0.25], ["Mn", "4a", 0, 0, 0], ["Al", "4b", 0.5, 0.5, 0.5]], "relaxed_in": "r²SCAN", "starting_structure": "a calculated one from the Materials Project", "slab": {"atoms": 16, "thickness_A": 13.9, "surface_cell": {"a": 4.25, "b": 4.25, "gamma": 120.0}}}, "ground_state": {"method": "r²SCAN", "program": "dft", "energy_above_hull_meV_per_atom": 0, "magnetic_order": "antiferromagnetic"}, "notes_on_the_results": {"notes": ["Another cut of this face gives 2.54 J/m², as the mean of its two sides.", "Another cut of this face gives 2.45 J/m²."]}, "run_times": {"this_property": ["The learned potential PET-OMat, first guess at the structure, which DFT may not use (8 atoms): 14 s on 4 vCPUs (AMD EPYC).", "The learned potential PET-OMat, screening and relaxations of candidate slabs, 3 runs (at most 96 atoms): from 20 s (1 face) to 67 s (8 faces) on 16 vCPUs, summing to 1.8 min.", "r²SCAN relaxation in a fixed cell, 5 runs (spin-polarised, cell with vacuum): from 32 s (16 atoms, 81 k-points, 4 steps) to 2.3 min (32 atoms, 45 k-points, 5 steps) on 16 vCPUs (AMD EPYC), summing to 5.5 min.", "r²SCAN single point, 8 runs (spin-polarised): from 17 s (8 atoms, 1,690 k-points) to 3.4 min (32 atoms, 104 k-points, cell with vacuum) on 16 vCPUs (AMD EPYC), summing to 11 min.", "r²SCAN single point (32 atoms, 104 k-points, spin-polarised, cell with vacuum): 3.2 min on 16 vCPUs (AMD EPYC).", "Together these used 5.7 vCPU-hours.", "These runs were for 5 cuts of its faces together."]}}